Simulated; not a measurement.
{"step": "(CH3)2NNH2* → N(CH3)2* + NH2*", "covered_by": "Cl*, 8 in the cell, or 7.8 a nm²", "face": "Ir(111)", "about": "Part of a network of reactions for the thermal atomic layer deposition of Ir on itself. The slab was cut from the crystal at rev-vdW-DF2's lattice (a = 3.859 Å), and is 11.1 Å thick, with its lowest 67% of atoms held. In rev-vdW-DF2's tests of this slab with Cl, CO and an adatom, a finer k-mesh than the energies' moved an energy of adsorption by up to 0.02 eV (1.0%), a wider cell (where the site was the same) by 0.05 eV (2.3%), and more held layers by 0.06 eV (2.9%), where the percentages are of those energies' mean size.", "method": "Plane-wave PAW DFT in our DFT code. rev-vdW-DF2 made the structures and vibrations, from starts that learned potentials proposed, and r²SCAN+rVV10, optB88-vdW and RPBE are single points on those structures. optB88-vdW is close kin to rev-vdW-DF2, so their agreement shows little. RPBE has no dispersion, so it binds large fragments too weakly, to the slab and to each other. A star marks what is adsorbed. Energies are electronic, with no zero-point energy unless they say so. PET-MAD ran with D3 dispersion. The slab is Ir96, with its lowest 64 atoms held, in a cell of 1.03 nm² by 30 Å, with a dipole correction. Its k-mesh is 2×2 shifted for structures and 3×3 shifted for energies, which are extrapolated from a Gaussian smearing of 0.2 eV. Each energy had a search for lower electronic states. rev-vdW-DF2's also tested for a magnet, and the other methods have spin only where it found one. In a bond or a structure the slab's atoms are marked (s) and the layer's (l), and z is from the slab's highest atom under the layer alone. Atoms count as bonded within 1.22 times the sum of their covalent radii plus 0.1 Å, and hollows of different stacking aren't told apart. Wavenumbers are with the slab held still, so by the reduced mass the stretch of a bond to one of its atoms is too low, by up to about half where that atom is much the lighter. The layer is held still too, so the stretch of a heavy atom's bond to one of its light atoms can be several times too low. The layer's copies are spectators, and whatever the equation names is added to them. Every structure has that same count, which stay whole on the slab but are arranged anew, and its energy is taken against the layer alone, as its own search arranged it, which needn't be the lowest way. What is added can squeeze the spectators into the rest of a small cell, which can cost more than on a wide face at this coverage. Only a metal atom that is added, bare or in a complex, may bond to spectators, and not if one of its ligands is their like. Any other bond to one counts as another species, and so as another step. Whether such a layer would form, or last at a process's temperature, isn't tested here. Each reactant and product is at its lowest found, in a cell of its own with the whole layer.", "the_layer_alone_in_rev-vdW-DF2": {"copies_by_their_bonds": {"Cl to 1 Ir": 4, "Cl to 3 Ir": 4}}, "search": "The learned potential PET-MAD began 18 scans and 40 guesses with the bonds half made, tried tops in 64 further arrangements of the spectators, and refined the lowest. DFT tried 4 of its lowest paths, and a lower one may exist. Moves between sites, of the spectators too, are taken to be faster than the step.", "known_errors": ["Against 15 barriers of small molecules on Ru, Rh, Ir and NiAl, derived from measurements (three are those of functionals that match molecular beams, one of them RPBE), the mean absolute error was 0.41 eV (46% of the mean size) in rev-vdW-DF2, 0.50 (55%) in r²SCAN+rVV10, 0.35 (39%) in optB88-vdW and 0.16 (18%) in RPBE. On average rev-vdW-DF2 put the 7 from the gas 0.56 eV (77%) too low, the 5 splittings on the surface 0.29 eV (31%) too low and the 3 recombinations 0.28 eV (22%) too high. In rev-vdW-DF2, 29 differences between them of over 0.2 eV (0.87 on average) were 58% off, and 86% had the right sign. So rev-vdW-DF2 missed our pass mark (0.2 eV and 25%, with differences under 50% off and 85% right in sign). RPBE met it. Trends between faces are barely tested. No measured case had a halogen, a precursor or a large ligand, or was on Mo or a silicide.", "That check is of clean faces. Among spectators only two values were checked, water's binding among O on Ru and CO's barrier to burning among O on Rh (with 0.44 of a layer, against the measured 0.5), and the mean absolute error was 0.18 eV (20% of the mean size) in rev-vdW-DF2, 0.33 (37%) in r²SCAN+rVV10, 0.18 (21%) in optB88-vdW and 0.27 (30%) in RPBE. These are too few for a pass.", "A lower arrangement may exist. A fragment that is no step's reactant has seldom had such a start.", "Of 161 random states and tops on covered faces, a search twice as long from another seed found one lower by over 0.1 eV for 29 (18%), by 1.12 eV at most, and only a higher one for 25. It found one for 1 of the 2 that had none.", "In 14 random cases with no spin in the narrower cells, VASP's r²SCAN+rVV10 gave the saddles' heights over their two ends within 0.008 eV of this program's on average (1.0% of their mean size), and 0.04 eV at worst."], "outcome": "The top is a saddle that was converged on DFT's forces, with a negative curvature along its mode. DFT relaxations from its two sides gave the structures before and after it. Those could stop at 0.05 eV/Å, so either may be a shelf and no true minimum.", "top_above_the_reactants_eV": {"covered": {"r²SCAN+rVV10": 1.67, "optB88-vdW": 1.51, "RPBE": 1.59}, "clean": {"rev-vdW-DF2": 0.2, "r²SCAN+rVV10": 0.29, "RPBE": 0.2}}, "top_above_the_free_molecule_eV": {"covered": {"r²SCAN+rVV10": 0.07, "optB88-vdW": 0.08, "RPBE": 2.23, "signs": "agree"}, "clean": {"rev-vdW-DF2": -1.65, "r²SCAN+rVV10": -1.91, "optB88-vdW": -1.66, "RPBE": -0.27}}, "rise_of_the_top_from_the_clean_face_eV": {"r²SCAN+rVV10": 1.97, "optB88-vdW": 1.74, "RPBE": 2.5, "signs": "agree"}, "rates": {"about": "By transition-state theory, at kT/h over the highest in free energy of the top and the two sides, with no tunnelling, diffusion or count of equivalent paths. Where two fragments meet, a constant is per site, and is to be multiplied by both coverages. The adsorbate's atoms vibrate harmonically on a rigid slab, with imaginary modes and those under 50 cm⁻¹ raised to that, which understates the entropy of what is loosely bound. They leave out the layer's own vibrations and the entropy of its arrangements. The products apart have no energy here, so no rise to them is counted.", "°C": [200, 300, 400], "forward": {"rev-vdW-DF2_zero_point_change_to_the_top_eV": -0.11, "rev-vdW-DF2_prefactor_over_the_top_at_300_°C_per_s": "1.6e+13", "log10_rate_constant_per_s": {"rev-vdW-DF2": [-2.1, 0.7, 2.6], "r²SCAN+rVV10": [-3.6, -0.6, 1.6], "optB88-vdW": [-1.8, 0.9, 2.8], "RPBE": [-2.8, 0.1, 2.2], "range": [1.8, 1.5, 1.2], "range_without_RPBE": [1.8, 1.5, 1.2]}}, "from_the_gas": {"about": "Of an ideal gas that is trapped at every collision, and then either leaves or takes this step, on 15 sites a nm². It assumes a free way to where the path begins, which may be a ready hole in the layer, so the real chance may be orders of magnitude lower.", "collisions_per_site_and_s_at_10_Pa": [10000.0, 9500.0, 8700.0], "log10_chance_per_collision_if_the_way_in_is_free": {"rev-vdW-DF2": [-8.0, -7.6, -7.2], "r²SCAN+rVV10": [-6.9, -6.6, -6.4], "optB88-vdW": [-7.0, -6.7, -6.5], "RPBE": [-29.9, -25.6, -22.6], "range": [23.0, 19.0, 16.2], "range_without_RPBE": [1.1, 1.0, 0.8]}}}, "in_rev-vdW-DF2": {"apart": {"(CH3)2NNH2*": "N to 1 Ir (×2)", "NH2*": "N to 2 Ir"}, "along_the_path": {"before": {"eV_against_the_top_on_the_structures_mesh": -0.72, "parting_N5–N10_Å": 1.48, "bonded": "N to 1 Ir"}, "top": {"eV_against_the_top_on_the_structures_mesh": 0.0, "parting_N5–N10_Å": 2.48, "bonded": "N to 1 Ir (×2)"}, "after": {"eV_against_the_top_on_the_structures_mesh": -0.05, "parting_N5–N10_Å": 2.86, "bonded": "N to 1 Ir (×2)"}}, "at_the_top": {"bonds_to_the_slab_Å": {"N5–Ir(s)": [1.97], "N10–Ir(s)": [1.94]}, "own_bonds_Å": {"C1–N5": 1.46, "N5–C6": 1.46}, "bader_charge_e": -0.06, "bader_charges_e": {"C1": 0.32, "N5": -0.82, "C6": 0.3, "N10": -0.9}, "work_function_eV": {"the_layer_alone": 6.01, "with_it": 5.08}, "wavenumbers_cm-1": "134 173 199 234 257 266 285 300 321 399 435 462 556 593 824 915 964 1021 1061 1128 1189 1355 1380 1402 1411 1430 1432 1442 2914 2922 2959 2964 3166 3172 3289 3446", "to_the_nearest_spectators_Å": ["H11–Cl(l) 2.25", "H9–Cl(l) 2.31", "H2–Cl(l) 2.50"], "structure_Å": "C1 0.00 0.00 3.15; H2 -0.05 -0.96 2.65; H3 -0.78 0.06 3.92; H4 0.98 0.09 3.65; N5 -0.14 1.13 2.23; C6 -0.02 2.33 3.03; H7 1.02 2.41 3.40; H8 -0.69 2.27 3.91; H9 -0.25 3.22 2.46; N10 -2.61 1.21 1.98; H11 -2.77 0.37 2.54; H12 -2.70 2.10 2.47; Ir(s) 0.05 1.09 0.27; Ir(s) -2.63 1.09 0.04; Cl(l) -2.24 -1.78 2.13; Cl(l) -2.06 4.59 2.02; Cl(l) 2.25 -1.79 2.14"}}, "notes": ["In RPBE the reactant lies above the free molecule at this structure, so barriers and rates from that state mean little there."], "doubts": ["The barrier to getting through the layer from the gas has no estimate here, and may be what limits this step.", "Some of these results are doubtful; see the notes after them."], "notes_on_the_results": {"doubts": ["On a rigid slab the saddle has no imaginary mode, so its lowest one is left out of the rates."]}, "run_times": ["a search for a fragment's layers with the learned potential PET-MAD (112 atoms): 2,053 s on 16 vCPUs (AMD EPYC).", "anneals by molecular dynamics, and relaxations with a learned potential, and not DFT (104 atoms): 101 s on one shared H100.", "relaxations with a learned potential, and not DFT (104 atoms): 1 s on one shared H100.", "rev-vdW-DF2 relaxation of a slab in our DFT code, 5 runs (104 atoms): 65 to 230 s each on 16 vCPUs (AMD EPYC, Intel Xeon).", "rev-vdW-DF2 single point on a slab in our DFT code, with a search for lower electronic states, 4 runs (104 to 116 atoms): 75 to 780 s each on 16 vCPUs (AMD EPYC).", "a search for a fragment's poses with the learned potential PET-MAD (108 atoms): 702 s on 16 vCPUs (AMD EPYC).", "a search for a step's saddles with the learned potential PET-MAD, 2 runs (108 to 116 atoms): 1,346 to 1,956 s each on 16 vCPUs (AMD EPYC, Intel Xeon).", "a search for a fragment's poses among spectators with the learned potential PET-MAD (116 atoms): 428 s on 16 vCPUs (Intel Xeon).", "rev-vdW-DF2 search for a saddle and its ends in our DFT code, with the learned potential PET-MAD choosing the steps (116 atoms): 2,497 s on 16 vCPUs (AMD EPYC).", "r²SCAN+rVV10 single point on a slab in our DFT code, with a search for lower electronic states, 2 runs (104 to 116 atoms): 359 to 972 s each on 16 vCPUs (AMD EPYC, Intel Xeon).", "optB88-vdW single point on a slab in our DFT code, with a search for lower electronic states, 2 runs (104 to 116 atoms): 86 to 101 s each on 16 vCPUs (AMD EPYC).", "RPBE single point on a slab in our DFT code, with a search for lower electronic states, 2 runs (104 to 116 atoms): 64 to 113 s each on 16 vCPUs (AMD EPYC, Intel Xeon).", "rev-vdW-DF2 force constants of an adsorbate by finite differences in our DFT code, 2 runs (116 atoms): 948 to 1,008 s each on 16 vCPUs (AMD EPYC, Intel Xeon)."]}